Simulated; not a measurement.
{"formula": "LaMgPtAl", "space_group": "Cmc2_1", "property": "orbital make-up of the electronic states", "method": {"name": "r²SCAN, with Löwdin's projections of the states", "program": "our DFT code", "known_error": "In our tests on 61 crystals, our DFT code and VASP agreed within 0.05 eV on a centre and 1 point on a share nine times in ten, but another choice of orbitals often changes a share by 10 to 60% of itself, and typically moves a centre by 0.1 eV, or by 0.3 for an early metal's d and 0.7 for a metal's p."}, "notes": ["Our DFT code projects the states on free atoms' orbitals, made orthogonal by Löwdin's method, and our own script averages over energy, so counts and shares are approximate.", "A shell's centre is the mean energy of the middle 80% of its filled states, over all its element's atoms, and its marks are the means around their 10% and 90% points. Its count includes its share of the bonds, so a formally empty shell has one too.", "Energies are from the Fermi level, and states are counted down to −12 eV, or −17 for La 5d and Al 3p. A shell may have gaps between its marks, so its centre is a mean and needn't be a level. Weight in a distant band can pull a mark far out, and the centre too.", "Densities of states are of both spins, and are converged to about 5%, except beside narrow peaks and in dips. Those at the Fermi level are averaged over about 0.1 eV, so beside a steep edge they take in its tail.", "The rest of the states lies in shells that aren't named, such as most elements' outer s, or in no orbital, as between the atoms. Most metals' empty p shells aren't projected on, so their neighbours' counts and shares take in part of that weight.", "The d shell of La is wide enough to take in part of the neighbours' states, so its weight in the filled states and at the Fermi level can be too high.", "The f shell of La is empty in the free atom, so its count is mixed in from other states, and its weight in the filled states and at the Fermi level depends much on the projection.", "These states are calculated without spin–orbit coupling, which would split Pt 5d."], "structure": {"cell": {"a": 4.441, "b": 10.36, "c": 7.611}, "sites": [["La", "4a", 0, 0.0614, 0], ["Mg", "4a", 0, 0.3455, 0.1814], ["Pt", "4a", 0, 0.218, 0.4865], ["Al", "4a", 0, 0.3386, 0.7934]], "relaxed_in": "r²SCAN", "starting_structure": "a calculated one from the Open Quantum Materials Database"}, "values": {"filled_shells": {"La 5d": {"electrons_per_atom": 2.4, "centre_eV": -2.48, "lower_mark_eV": -5.5, "upper_mark_eV": -0.4}, "La 4f": {"electrons_per_atom": 0.2, "centre_eV": -1.95, "lower_mark_eV": -4.3, "upper_mark_eV": -0.3}, "Pt 5d": {"electrons_per_atom": 9.1, "centre_eV": -3.83, "lower_mark_eV": -4.7, "upper_mark_eV": -2.6}, "Al 3p": {"electrons_per_atom": 2.5, "centre_eV": -2.46, "lower_mark_eV": -5.2, "upper_mark_eV": -0.5}}, "states_at_the_fermi_level_per_eV_per_atom": 0.4, "mean_states_per_eV_per_atom_in_ranges_from_the_fermi_level": {"−1.5 to 0 eV": 0.5, "−0.3 to 0 eV": 0.4, "0 to 0.3 eV": 0.48, "0 to 1.5 eV": 0.58}, "shares_at_the_fermi_level_percent": {"La 5d": 43, "Al 3p": 22, "Pt 5d": 7, "La 4f": 4, "the rest": 24}, "states_at_the_fermi_level_per_eV_per_atom_of_its_element": {"La 5d": 0.7, "La 4f": 0.069, "Pt 5d": 0.11, "Al 3p": 0.35}}, "ground_state": {"method": "r²SCAN", "program": "our DFT code", "energy_above_hull_meV_per_atom": 14, "magnetic_order": "none"}, "notes_on_the_results": {"notes": ["Within 1.5 eV of the Fermi level the density of states, per eV and atom and averaged over about 0.1 eV, is highest (0.91) at +1.30 eV. Within 1.5 eV of the Fermi level it is lowest (0.30) at +0.95 eV."]}, "run_times": {"this_property": ["Our DFT code, r²SCAN single point with density of states (8 atoms, 405 k-points, 2,304-point k-mesh for the density of states): 43 s on 16 vCPUs (AMD EPYC)."]}}